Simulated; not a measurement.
{"formula": "SnTe2Se6", "space_group": "C2/m", "property": "dielectric response", "method": {"name": "r²SCAN perturbation theory for the field, and r²SCAN+rVV10 finite displacements for the vibrations, at 0 K", "program": "dft", "known_error": "In our tests against measurements, in r²SCAN, electronic permittivities of main-group and closed-shell compounds were typically 4% too high (65 crystals), and static ones over 40 were from 6 to 130% too high, the largest worst (8, mostly measured at room temperature)."}, "notes": ["In our tests on crystals that have gaps under 1.5 eV and no Pb or Bi, the electronic permittivity was up to 40% off.", "The indices and the reflectance, at normal incidence, hold well below the gap and above the vibrations, and the polarisability is by Clausius and Mossotti's relation. A single permittivity is a mean over directions, and the single index and the reflectance follow from the mean electronic permittivity. The principal indices are listed lowest first, and the birefringence is their spread.", "Tensors have x along a and y in the plane of a and b, and a Born tensor is that of the atom at its site's listed position, with a row for each direction of the field. An element's sites are numbered in the structure's order.", "The listed frequencies are harmonic, at Γ and transverse, with each degenerate set given once. Stability away from Γ wasn't calculated.", "The values leave out spin–orbit coupling."], "caution": "Some of these results are doubtful; see the notes after them.", "structure": {"cell": {"a": 16.757, "b": 3.902, "c": 7.707, "beta": 102.26}, "sites": [["Sn", "2a", 0, 0, 0], ["Te", "4i", 0.3341, 0, 0.6674], ["Se", "4i", 0.1657, 0, 0.0696], ["Se", "4i", 0.1604, 0, 0.5912], ["Se", "4i", 0.504, 0, 0.7532]], "relaxed_in": "r²SCAN+rVV10", "starting_structure": "a calculated one from the Alexandria database"}, "values": {"static_permittivity": 60.7, "electronic_permittivity": 16.0, "ionic_permittivity": 44.7, "refractive_index": 4.0, "principal_refractive_indices": [3.126, 4.354, 4.385], "birefringence": 1.259, "reflectance_below_the_gap": 0.36, "electronic_polarisability_Å3_per_formula_unit": 49.0, "static_permittivity_tensor": [[33.8, 0, 26.0], [0, 109, 0], [26.0, 0, 38.9]], "electronic_permittivity_tensor": [[13.8, 0, 4.6], [0, 19.2, 0], [4.6, 0, 14.9]], "born_charges_e": [{"site": "Sn", "mean": 4.36, "tensor": [[2.93, 0, 3.36], [0, 4.95, 0], [2.59, 0, 5.2]]}, {"site": "Te", "mean": 5.88, "tensor": [[4.44, 0, 2.58], [0, 8.99, 0], [2.87, 0, 4.21]]}, {"site": "Se1", "mean": -2.82, "tensor": [[-0.76, 0, -1.13], [0, -5.31, 0], [-0.47, 0, -2.39]]}, {"site": "Se2", "mean": -2.85, "tensor": [[-2.07, 0, -1.33], [0, -4.23, 0], [-1.41, 0, -2.25]]}, {"site": "Se3", "mean": -2.39, "tensor": [[-3.07, 0, -1.8], [0, -1.92, 0], [-2.28, 0, -2.17]]}], "infrared_active_frequencies_cm-1": [50, 62, 75, 87, 111, 134, 145, 150, 154, 169, 206, 237], "permittivity_that_each_adds": [0.02, 0.59, 28.6, 6.14, 8.31, 0.04, 0.86, 0.0, 0.01, 0.05, 0.0, 0.11], "other_optical_frequencies_cm-1": [47, 55, 65, 83, 102, 113, 137, 141, 159, 164, 173, 202], "highest_polar_longitudinal_frequency_cm-1": 242}, "ground_state": {"method": "r²SCAN+rVV10", "program": "dft", "energy_above_hull_meV_per_atom": 14, "magnetic_order": "none"}, "notes_on_the_results": {"notes": ["Light that passes straight through the layers has indices of 4.354 and 4.385, which differ by 0.031. The least direct gap is only 0.77 eV in r²SCAN+rVV10, whose gaps are usually too narrow, so the electronic permittivity and the figures that grow with it may be too large. In our tests r²SCAN's ε∞ was 7% above measurement in GaAs, but 29% in Cu₂O, whose band edge has d states.", "For a field straight across the layers the static permittivity is 10.2. Of the 44.7 that the ions add to the mean permittivity, 28.6 comes from the vibration at 75 cm⁻¹ (kinetic energy 56% Se and 42% Te), 8.31 from that at 111 cm⁻¹ (49% Te and 48% Se) and 6.14 from that at 87 cm⁻¹ (65% Se and 35% Sn). The lowest vibration that adds 0.1 or more is at 62 cm⁻¹ (37% Sn, 36% Se and 27% Te), and adds 0.59. The polar vibrations' mean frequency, weighted by what each adds and taken over inverse squares, is 81 cm⁻¹.", "The lowest optical vibration's kinetic energy is 60% Se and 40% Te, and the highest one's 45% Se, 39% Te and 17% Sn.", "The structure's symmetry forbids piezoelectricity.", "The remaining notes are on the crystal's structure and ground state.", "In r²SCAN+rVV10, a gap as narrow as this crystal's is often half the real one, or less."]}, "run_times": {"this_property": ["r²SCAN+rVV10 finite-difference Γ-point phonons with their ground state (9 atoms, 160 k-points): 1.8 min on 16 vCPUs (AMD EPYC).", "r²SCAN DFPT permittivity and Born charges with their ground state (9 atoms, 160 k-points, further k-points of its own for the field's response): 77 s on 16 vCPUs (AMD EPYC).", "Together these used 49 vCPU-minutes."]}}